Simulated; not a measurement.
{"formula": "Ti2CBi", "space_group": "R-3m", "property": "electric field gradients and quadrupole couplings", "method": {"name": "r²SCAN", "program": "dft", "known_error": "In our tests on 74 crystals, none a known magnet or with a U, 83 quadrupole couplings lay typically 10% from the measured ones, but small ones can be far off, and in four salts with nearly degenerate d orbitals Fe's Mössbauer splittings were mostly 1.6 to 3 times too large."}, "notes": ["The gradients are for atoms at rest. Vzz is the tensor's principal value of largest size. A coupling is the size of eQVzz/h, for the isotope's tabulated quadrupole moment Q (Stone, IAEA, INDC(NDS)-0833, 2021, and for Bi arXiv:2503.19488). The gradients are calculated with harder PAW data than usual, which can change the gradients at elements other than Bi by about a tenth.", "Spin–orbit coupling is left out, which can move the gradients at and beside Bi. In our tests it moved some heavy elements' by next to nothing, and Bi's in Bi₂Se₃ by over half.", "The gradients are those of the magnetic state, whose order, uneven filling of the orbitals or slight distortion can give a site a gradient or an asymmetry that the structure's symmetry forbids. Where it makes a site's atoms differ, the largest is given. An NQR line leaves out the hyperfine field of that order, which would split it."], "caution": "Some of these results are doubtful; see the notes after them.", "values": {"sites": {"Ti": {"Vzz_1e21_V_per_m2": 2.65, "asymmetry": 0.0, "isotope": "49Ti", "quadrupole_coupling_size_MHz": 15.8, "highest_NQR_line_MHz": 3.39}, "C": {"Vzz_1e21_V_per_m2": 0.32, "asymmetry": 0.0}, "Bi": {"Vzz_1e21_V_per_m2": -65.0, "asymmetry": 0.0, "Vzz_axis": "along c", "isotope": "209Bi", "quadrupole_coupling_size_MHz": 663, "highest_NQR_line_MHz": 111}}}, "structure": {"cell": {"a": 3.288, "c": 20.658}, "sites": [["Ti", "6c", 0, 0, 0.2838], ["C", "3a", 0, 0, 0], ["Bi", "3b", 0, 0, 0.5]], "relaxed_in": "r²SCAN", "starting_structure": "a calculated one from the Alexandria database"}, "ground_state": {"method": "r²SCAN", "program": "dft", "energy_above_hull_meV_per_atom": 81, "magnetic_order": "ferromagnetic", "kind_of_order_is_decided_in_this_method": false}, "notes_on_the_results": {"notes": ["By Löwdin's projections, Bi's p orbital along the axis of Vzz holds 1.41 electrons, and the two across it 1.06 each on average. These counts move charge from anions to cations, so they compare only between sites with like neighbours, and to about 0.03 electron. In our tests such counts followed large changes of a gradient, but not always those of about 10%.", "At Ti and C, a coarser mesh of k-points may change the gradient by up to a quarter, or by 0.04 × 10²¹ V/m² where it is small.", "The remaining notes are on the crystal's structure and ground state.", "The crystal lies 81 meV per atom above another structure of this formula, one built by analogy with a form of Ti₂AuC, in space group P2_1/m.", "The magnetic order is undecided, since the lowest states are too close to rank with confidence. DFT often gives a metal weak moments that the real one lacks, so this one's may not be real."]}, "run_times": {"this_property": ["r²SCAN single point with electric field gradients, 2 runs (4 atoms, spin-polarised, 800 eV cutoff): 71 s (6,250 k-points) and 2.2 min (17,150 k-points) on 16 vCPUs (Intel Xeon).", "r²SCAN single point (4 atoms, 3,200 k-points, spin-polarised): 95 s on 4 vCPUs (Intel Xeon).", "Together these used 61 vCPU-minutes."]}}